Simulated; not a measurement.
{"series": "on Mo(110), with half a layer of O in threefold hollows (2×1): M(NMe₂)₄ dissociates at its bond to NMe₂", "what_changes": "the central atom M", "about": "These values are gathered from the members' own records, and the series may have further members that aren't given here. A pair of members is compared in the methods that have both. The methods disagree on it if two put it in opposite orders, each by more than any stated margin, and it's otherwise too close to tell if one is within that margin. Signs are counted likewise. A percentage is null where the mean size is within the margin. Agreement between methods doesn't show that they're right.", "quantities": [{"quantity": "the reaction energy, in eV", "methods_and_checks": ["Plane-wave PAW DFT on slabs in the DFT code, with no zero-point terms. A learned potential proposed the structures, r²SCAN+rVV10 converged them, and any other method is a single point on those. This sort of step missed our check against measurements. Against 10 barriers from the gas to the dissociation of H₂, CH₄ and NH₃ on elemental metals, derived from experiments, r²SCAN+rVV10 was off by 0.34 eV on average (55% of their mean size), and too low in 9. Of 24 differences over 0.3 eV between those cases, r²SCAN+rVV10 had the right sign in 24, and was off by 0.26 eV (35%) on average. Most of the references are for a rigid face, where ours relaxes. That of H₂ on Ru is on the way in from the gas, where ours is a later saddle. No precursor was checked. RPBE has no dispersion term, so can put a state that dispersion binds, as it does a large adsorbed molecule, far too high. The methods' agreement is therefore also counted without it."], "members": [{"member": "Hf", "note": "Its own record lists a doubt.", "r²SCAN+rVV10": -3.79, "rev-vdW-DF2": -3.26, "RPBE": 0.03}, {"member": "Ti", "note": "Its own record lists a doubt.", "r²SCAN+rVV10": -3.47, "rev-vdW-DF2": -2.97, "RPBE": 0.36}], "agreement": {"margin": 0.03, "all methods but RPBE": {"on_each_member's_sign": {"agree": 2, "disagree": 0}, "on_each_pair's_order": {"agree": 1, "disagree": 0}}, "all methods": {"on_each_member's_sign": {"agree": 0, "disagree": 1, "too_close_to_tell": 1}, "on_each_pair's_order": {"agree": 1, "disagree": 0}}, "rev-vdW-DF2 against r²SCAN+rVV10": {"on_each_member's_sign": {"agree": 2, "disagree": 0}, "on_each_pair's_order": {"agree": 1, "disagree": 0}, "mean_difference": 0.515, "mean_absolute_difference_as_percent_of_the_mean_size": 14.2, "mean_absolute_difference_in_changes_between_members_as_percent_of_their_mean_size": 9.4}, "RPBE against r²SCAN+rVV10": {"on_each_member's_sign": {"agree": 0, "disagree": 1, "too_close_to_tell": 1}, "on_each_pair's_order": {"agree": 1, "disagree": 0}, "mean_difference": 3.83, "mean_absolute_difference_as_percent_of_the_mean_size": 105.4, "mean_absolute_difference_in_changes_between_members_as_percent_of_their_mean_size": 3.1}}}]}